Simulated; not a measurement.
{"formula": "Sr4PdIr2O9", "space_group": "P1", "property": "refractive index and optical absorption", "method": {"name": "r²SCAN by independent particles, moved to HSE06's gap, without excitons, local fields, phonons or spin–orbit coupling", "program": "dft", "known_error": "In our tests on 54 crystals with direct gaps over 1.2 eV, it missed the refractive index measured below the gap by 3% on average, while Abbe numbers were about a quarter too high, and absorption near the edge was often only half the measured."}, "notes": ["The onsets share the error of HSE06's gap. We have no test on such crystals, and in our tests on nine compounds of Pd, Pt or Ir without moments, none an oxide, fluoride or chloride, HSE06 missed the measured gap by 0.3 eV on average, either way.", "Coordinates of k are in the reciprocal axes of the conventional cell."], "caution": "Some of these results are doubtful; see the notes after them.", "values": {"refractive_index_at_long_wavelengths": 2.37, "electronic_permittivity": 5.61, "refractive_index_at_589_nm": 2.54, "refractive_index_at_589_nm_by_polarisation": {"nearly perpendicular to the ab plane": 2.17, "at 7° from b": 2.19, "nearly perpendicular to the bc plane": 3.15}, "birefringence_at_long_wavelengths": 0.576, "birefringence_at_589_nm": 0.987, "abbe_number": null, "onset_of_direct_absorption_at_1_per_μm_eV": 1.67, "onset_above_band_gap_eV": 0.04, "onset_of_direct_absorption_at_10_per_μm_eV": 2.87, "direct_absorption_at_589_nm_per_μm": 5.0, "efficiency_of_an_ideal_solar_cell_0.5_μm_thick_by_direct_absorption_percent": 28.5}, "structure": {"cell": {"a": 8.038, "b": 9.713, "c": 9.787, "alpha": 60.62, "beta": 89.8, "gamma": 89.93}, "sites": [["Sr", "1a", 0, 0, 0], ["Sr", "1a", 0.0011, 0.7054, 0.6606], ["Sr", "1a", 0.0048, 0.3684, 0.3577], ["Sr", "1a", 0.2517, 0.0255, 0.3385], ["Sr", "1a", 0.254, 0.6938, 0.01], ["Sr", "1a", 0.255, 0.3758, 0.6565], ["Sr", "1a", 0.4979, 0.6691, 0.6742], ["Sr", "1a", 0.5085, 0.382, 0.3221], ["Sr", "1a", 0.5082, 0.0256, 0.0294], ["Sr", "1a", 0.7487, 0.0579, 0.3437], ["Sr", "1a", 0.7527, 0.339, 0.6929], ["Sr", "1a", 0.7559, 0.6895, 0.9882], ["Pd", "1a", 0.5178, 0.9609, 0.7348], ["Pd", "1a", 0.7523, 0.6973, 0.4078], ["Pd", "1a", 0.9884, 0.2929, 0.0753], ["Ir", "1a", 0.0999, 0.7009, 0.3276], ["Ir", "1a", 0.1688, 0.0405, 0.6618], ["Ir", "1a", 0.3381, 0.3642, 0.9958], ["Ir", "1a", 0.4058, 0.7027, 0.3266], ["Ir", "1a", 0.6436, 0.3625, 0.998], ["Ir", "1a", 0.8633, 0.0373, 0.6649], ["O", "1a", 0.0152, 0.8527, 0.8239], ["O", "1a", 0.0137, 0.0534, 0.4879], ["O", "1a", 0.0145, 0.1953, 0.6903], ["O", "1a", 0.182, 0.1956, 0.0184], ["O", "1a", 0.1811, 0.3816, 0.1427], ["O", "1a", 0.216, 0.523, 0.818], ["O", "1a", 0.2505, 0.7094, 0.4938], ["O", "1a", 0.2521, 0.8679, 0.1633], ["O", "1a", 0.2559, 0.5387, 0.3221], ["O", "1a", 0.2928, 0.2187, 0.5046], ["O", "1a", 0.3222, 0.0197, 0.83], ["O", "1a", 0.3273, 0.8945, 0.6429], ["O", "1a", 0.4902, 0.2008, 0.1833], ["O", "1a", 0.4929, 0.5398, 0.9806], ["O", "1a", 0.4932, 0.338, 0.8402], ["O", "1a", 0.5368, 0.7035, 0.1569], ["O", "1a", 0.5549, 0.538, 0.4922], ["O", "1a", 0.5602, 0.858, 0.3396], ["O", "1a", 0.7107, 0.8822, 0.6508], ["O", "1a", 0.713, 0.0129, 0.8412], ["O", "1a", 0.7337, 0.2195, 0.5043], ["O", "1a", 0.7738, 0.5233, 0.8198], ["O", "1a", 0.7931, 0.3779, 0.1537], ["O", "1a", 0.7947, 0.1857, 0.0225], ["O", "1a", 0.9434, 0.858, 0.3348], ["O", "1a", 0.95, 0.5412, 0.4973], ["O", "1a", 0.9724, 0.6909, 0.1613]], "relaxed_in": "r²SCAN", "starting_structure": "a guess, made by putting other elements into another crystal's structure, and relaxing or resizing it with learned potentials"}, "ground_state": {"method": "r²SCAN", "program": "dft", "energy_above_hull_meV_per_atom": 9, "magnetic_order": "none"}, "notes_on_the_results": {"notes": ["Every transition is moved up by 1.06 eV, which makes the least direct gap 1.63 eV, as in HSE06. That is also its band gap.", "The transition across r²SCAN's least direct gap, at the zone-boundary point k = (0.5, 0.5, 0.5), is forbidden or nearly so: its Kane energy 2|p|²/m is under 0.01 eV. The first transition at that point whose mean Kane energy is 1 eV or more lies 1.57 eV higher.", "The polarisations' onsets lie close together: their spread, from where one reaches 1 per μm to where all do, is 0.02 eV.", "Up to 9 eV, the mean ε₂, smoothed by 0.1 eV, has peaks of 1.3 at 1.9 eV, 6.7 at 3.2 eV, 3.9 at 5.8 eV and 6.4 at 7.2 eV.", "Light of 589 nm lies above the direct gap, so the index there is the real part of a complex one, which we haven't tested and which can change fast with the wavelength. The mean index rises by 0.0866 from 656 to 486 nm, for an Abbe number of 17.8, which doesn't count, since the crystal absorbs at or near those wavelengths.", "Sunlight (AM1.5G) offers 24.7 mA/cm² above the band gap of 1.63 eV, of which a film 500 nm thick on a mirror, with no reflection at its front, absorbs 23.3. With only the radiative loss of a perfect absorber with that gap, a film's efficiency would be 28.5%. That is as uncertain as the absorption near the edge.", "The shift exceeds the gap that it corrects, so the strength of the absorption near the edge is uncertain. If p, d or f levels of Ir form a band edge, spin–orbit coupling mixes them, which can brighten a weak or forbidden transition, though not one that parity forbids.", "The remaining notes are on the crystal's structure and ground state.", "In our tests on compounds of Rh, Ir, Pd, Pt or Au with oxygen or a halogen, so narrow a gap in r²SCAN was typically 45 to 65% narrower than HSE06's, which may itself be too wide."]}, "run_times": {"this_property": ["HSE06 single point with band energies (48 atoms, 18 k-points, bands at 7 k-points): 4.7 min on 32 vCPUs (Intel Xeon).", "r²SCAN single point with independent-particle optics (48 atoms, 64 k-points, 466 bands, k·p interpolation between the k-points): 8.0 min on 16 vCPUs (Intel Xeon).", "r²SCAN single point with independent-particle optics (48 atoms, 64 k-points, 1 k-point for the optics, 166 empty bands): 4.3 min on 16 vCPUs (Intel Xeon).", "Together these used 5.8 vCPU-hours."]}}